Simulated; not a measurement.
{"formula": "Ta2Ni9Ir", "space_group": "P-1", "property": "orbital make-up of the electronic states", "method": {"name": "r²SCAN, with Löwdin's projections of the states", "program": "our DFT code", "known_error": "In our tests on 61 crystals, our DFT code and VASP agreed within 0.05 eV on a centre and 1 point on a share nine times in ten, but another choice of orbitals often changes a share by 10 to 60% of itself, and typically moves a centre by 0.1 eV, or by 0.3 for an early metal's d and 0.7 for a metal's p."}, "notes": ["Our DFT code projects the states on free atoms' orbitals, made orthogonal by Löwdin's method, and our own script averages over energy, so counts and shares are approximate.", "A shell's centre is the mean energy of the middle 80% of its filled states, over all its element's atoms, and its marks are the means around their 10% and 90% points. Its count includes its share of the bonds, so a formally empty shell has one too.", "Energies are from the Fermi level, and states are counted down to −12 eV, or −17 for Ta 5d. A shell may have gaps between its marks, so its centre is a mean and needn't be a level. Weight in a distant band can pull a mark far out, and the centre too.", "Densities of states are of both spins, and are converged to about 5%, except beside narrow peaks and in dips. Those at the Fermi level are averaged over about 0.1 eV, so beside a steep edge they take in its tail.", "The rest of the states lies in shells that aren't named, such as most elements' outer s, or in no orbital, as between the atoms. Most metals' empty p shells aren't projected on, so their neighbours' counts and shares take in part of that weight.", "These states are calculated without spin–orbit coupling, which would split Ir 5d and Ta 5d."], "structure": {"cell": {"a": 4.395, "b": 5.792, "c": 6.278, "alpha": 68.99, "beta": 89.88, "gamma": 75.15}, "sites": [["Ta", "2i", 0.4061, 0.2776, 0.9183], ["Ni", "1a", 0, 0, 0], ["Ni", "2i", 0.0788, 0.2472, 0.5871], ["Ni", "2i", 0.1644, 0.4862, 0.1801], ["Ni", "2i", 0.2394, 0.7658, 0.75], ["Ni", "2i", 0.339, 0.9959, 0.3348], ["Ir", "1h", 0.5, 0.5, 0.5]], "relaxed_in": "r²SCAN", "starting_structure": "a calculated one from the Alexandria database"}, "values": {"filled_shells": {"Ta 5d": {"electrons_per_atom": 4.1, "centre_eV": -3.59, "lower_mark_eV": -5.6, "upper_mark_eV": -1.2}, "Ni 3d": {"electrons_per_atom": 8.8, "centre_eV": -2.06, "lower_mark_eV": -4.0, "upper_mark_eV": -0.6}, "Ir 5d": {"electrons_per_atom": 8.0, "centre_eV": -3.87, "lower_mark_eV": -5.6, "upper_mark_eV": -0.9}}, "states_at_the_fermi_level_per_eV_per_atom": 0.81, "mean_states_per_eV_per_atom_in_ranges_from_the_fermi_level": {"−1.5 to 0 eV": 1.69, "−0.3 to 0 eV": 0.96, "0 to 0.3 eV": 0.76, "0 to 1.5 eV": 0.66}, "shares_at_the_fermi_level_percent": {"Ni 3d": 71, "Ta 5d": 10, "Ir 5d": 10, "the rest": 10}, "states_at_the_fermi_level_per_eV_per_atom_of_its_element": {"Ta 5d": 0.47, "Ni 3d": 0.76, "Ir 5d": 0.92}}, "ground_state": {"method": "r²SCAN", "program": "our DFT code", "energy_above_hull_meV_per_atom": 121, "magnetic_order": "none"}, "notes_on_the_results": {"notes": ["Within 1.5 eV of the Fermi level the density of states, per eV and atom and averaged over about 0.1 eV, is highest (2.13) at −1.25 eV. Within 1.5 eV of the Fermi level it is lowest (0.53) at +0.50 eV."]}, "run_times": {"this_property": ["Our DFT code, r²SCAN single point with density of states (12 atoms, 378 k-points, 2,288-point k-mesh for the density of states): 3.9 min on 16 vCPUs (Intel Xeon)."]}}